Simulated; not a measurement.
{"formula": "As2Te2S", "space_group": "R-3m", "property": "orbital make-up of the electronic states", "method": {"name": "r²SCAN+rVV10, with Löwdin's projections of the states", "program": "our DFT code", "known_error": "In our tests on 61 crystals, our DFT code and VASP agreed within 0.05 eV on a centre and 1 point on a share nine times in ten, but another choice of orbitals often changes a share by 10 to 60% of itself, and typically moves a centre by 0.1 eV, or by 0.3 for an early metal's d and 0.7 for a metal's p."}, "notes": ["Our DFT code projects the states on free atoms' orbitals, made orthogonal by Löwdin's method, and our own script averages over energy, so counts and shares are approximate.", "A shell's centre is the mean energy of the middle 80% of its filled states, over all its element's atoms, and its marks are the means around their 10% and 90% points. Its count includes its share of the bonds, so a formally empty shell has one too.", "Energies are from the valence-band top, and states are counted down to −17 eV. A shell may have gaps between its marks, so its centre is a mean and needn't be a level. Weight in a distant band can pull a mark far out, and the centre too.", "The shares of the highest filled and the lowest empty state are means over any states that are degenerate with them. Those within 0.3 eV can differ, since a flatter band nearby can outweigh that state.", "The rest of the states lies in shells that aren't named, such as most elements' outer s, or in no orbital, as between the atoms.", "These states are calculated without spin–orbit coupling, which would split Te 5p.", "The remaining notes are on the crystal's structure and ground state.", "Without spin–orbit coupling, a narrow gap in r²SCAN+rVV10 of a compound of Sb, Te, Hg or Tl can be too wide as well as too narrow.", "With spin–orbit coupling a gap in r²SCAN+rVV10 is usually too narrow, so it needn't be nearer the real one than the gap without."], "values": {"filled_shells": {"As 4s": {"electrons_per_atom": 1.9, "centre_eV": -10.4, "lower_mark_eV": -14.0, "upper_mark_eV": -2.4}, "As 4p": {"electrons_per_atom": 2.9, "centre_eV": null, "lower_mark_eV": null, "upper_mark_eV": -1.9}, "Te 5s": {"electrons_per_atom": 1.9, "centre_eV": -11.05, "lower_mark_eV": -13.2, "upper_mark_eV": -6.9}, "Te 5p": {"electrons_per_atom": 4.1, "centre_eV": -2.71, "lower_mark_eV": -6.5, "upper_mark_eV": -0.7}, "S 3p": {"electrons_per_atom": 4.5, "centre_eV": -3.05, "lower_mark_eV": -6.9, "upper_mark_eV": -0.7}}, "shares_within_0.3_eV_of_the_valence_band_top_percent": {"Te 5p": 49, "S 3p": 26, "As 4s": 15, "As 4p": 7, "Te 5s": 1, "the rest": 3}, "shares_within_0.3_eV_of_the_conduction_band_bottom_percent": {"As 4p": 51, "Te 5p": 34, "Te 5s": 6, "As 4s": 2, "S 3p": 1, "the rest": 6}, "shares_of_the_highest_filled_state_percent": {"Te 5p": 49, "S 3p": 26, "As 4s": 16, "As 4p": 5, "Te 5s": 1, "the rest": 3}, "shares_of_the_lowest_empty_state_percent": {"As 4p": 55, "Te 5p": 16, "Te 5s": 13, "As 4s": 5, "the rest": 11}}, "structure": {"cell": {"a": 3.903, "c": 29.141}, "sites": [["As", "6c", 0, 0, 0.3867], ["Te", "6c", 0, 0, 0.2241], ["S", "3a", 0, 0, 0]], "relaxed_in": "r²SCAN+rVV10", "starting_structure": "a calculated one from the Alexandria database"}, "ground_state": {"method": "r²SCAN+rVV10", "program": "our DFT code", "energy_above_hull_meV_per_atom": 31, "magnetic_order": "none"}, "notes_on_the_results": {"notes": ["Part of As 4p lies far down, among the s bands, which pull its lower mark down to −10.4 eV, and can pull its centre too, which comes out at −4.30 eV, so neither is given as a value."]}, "run_times": {"this_property": ["Our DFT code, r²SCAN+rVV10 single point with density of states (5 atoms, 9×9×9 k-mesh, 17×17×17 k-mesh for the density of states): 18 s on 16 vCPUs (AMD EPYC)."]}}